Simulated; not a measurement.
{"formula": "Rh3IrPt12", "space_group": "P4/mmm", "property": "magnetic moments under pressure", "method": {"name": "r²SCAN, from cells of slightly less and more volume with the shape and atoms relaxed, at 0 K", "program": "dft", "known_error": "In our tests of r²SCAN on three strongly magnetic metals, the net moment's fall with pressure was within 12% of the measured one in two of them, but three times too small in YFe₂, and in 29 crystals whose d ln m/d ln V was 1 or more, another meta-GGA found no magnetic order in half, and typically differed by a factor of two in the rest."}, "notes": ["The values leave out spin–orbit coupling.", "The remaining notes are on the crystal's structure and ground state.", "A non-collinear magnetic order, of which none was calculated, may be lower.", "The magnetic orders were compared without spin–orbit coupling, which is strong on Rh, and can change which is lowest."], "caution": "The crystal's structure or ground state is in some doubt; see the notes after the results.", "structure": {"cell": {"a": 3.91, "c": 15.62}, "sites": [["Rh", "1a", 0, 0, 0], ["Rh", "2g", 0, 0, 0.2502], ["Ir", "1b", 0, 0, 0.5], ["Pt", "1c", 0.5, 0.5, 0], ["Pt", "1d", 0.5, 0.5, 0.5], ["Pt", "2h", 0.5, 0.5, 0.2494], ["Pt", "4i", 0, 0.5, 0.1247], ["Pt", "4i", 0, 0.5, 0.375]], "relaxed_in": "r²SCAN", "starting_structure": "a calculated one from the Alexandria database"}, "values": {"log_moment_slope_with_log_volume": 21.2, "hydrostatic_bulk_modulus_GPa": 262}, "ground_state": {"method": "r²SCAN", "program": "dft", "energy_above_hull_meV_per_atom": 31, "magnetic_order": "antiferromagnetic", "kind_of_order_is_decided_in_this_method": false}, "notes_on_the_results": {"notes": ["With 2% less and more volume (steps of 0.02 in ln V), and the shape and atoms relaxed, in the same magnetic order, the pressure changes by +5.55 and −4.93 GPa, which is a bulk modulus of 262 GPa. Each 1% of volume changes a by 0.34% and c by 0.32%.", "The integral of the spin density's size, which is 0.27 μB per atom, changes by −49.36% when squeezed and by +35.60% when stretched, so d ln m/d ln V is 21.24.", "The remaining notes are on the crystal's structure and ground state.", "The magnetic order is undecided, since the lowest states are too close to rank with confidence. DFT often gives a metal weak moments that the real one lacks, so this one's may not be real.", "Spin–orbit coupling takes the ground state's largest spin moment from 0.81 to 0.21 μB."]}, "run_times": {"this_property": ["r²SCAN relaxation in a fixed cell, 9 runs (32 atoms, 196 k-points, spin-polarised): from 50 s (1 step) to 4.3 min (3 steps) on 16 vCPUs, summing to 19 min."]}}